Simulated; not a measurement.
{"formula": "Zr2CuAg", "space_group": "P4mm", "property": "electric field gradients and quadrupole couplings", "method": {"name": "r²SCAN", "program": "dft", "known_error": "In our tests on 74 crystals, 83 quadrupole couplings of various elements lay typically 10% from the measured ones, and within 25% four times in five, though small ones can be far off."}, "notes": ["The gradients are for atoms at rest. Vzz is the tensor's principal value of largest size. A coupling is the size of eQVzz/h, for the isotope's tabulated quadrupole moment Q (Stone, IAEA, INDC(NDS)-0833, 2021). A site's number counts its element's sites in the structure's order."], "caution": "Some of these results are doubtful; see the notes after them.", "structure": {"cell": {"a": 3.384, "c": 6.525}, "sites": [["Zr", "1a", 0, 0, 0], ["Zr", "1b", 0.5, 0.5, 0.3023], ["Cu", "1a", 0, 0, 0.5303], ["Ag", "1b", 0.5, 0.5, 0.7427]], "relaxed_in": "r²SCAN", "starting_structure": "a calculated one from the Alexandria database"}, "values": {"sites": {"Zr1": {"Vzz_1e21_V_per_m2": 4.65, "asymmetry": 0.0, "isotope": "91Zr", "quadrupole_coupling_size_MHz": 19.8, "highest_NQR_line_MHz": 5.94}, "Zr2": {"Vzz_1e21_V_per_m2": 5.08, "asymmetry": 0.0, "isotope": "91Zr", "quadrupole_coupling_size_MHz": 21.6, "highest_NQR_line_MHz": 6.48}, "Cu": {"Vzz_1e21_V_per_m2": -1.66, "asymmetry": 0.0, "Vzz_axis": "along c (towards a neighbouring Zr)", "isotope": "63Cu", "quadrupole_coupling_size_MHz": 8.86, "highest_NQR_line_MHz": 4.43}, "Ag": {"Vzz_1e21_V_per_m2": -1.34, "asymmetry": 0.0}}}, "ground_state": {"method": "r²SCAN", "program": "dft", "energy_above_hull_meV_per_atom": 38, "magnetic_order": "none"}, "notes_on_the_results": {"notes": ["By Löwdin's projections, Cu's d orbitals hold 9.71 electrons, and dxy + dx²−y² − (dxz + dyz)/2 − dz² is +0.01, with z along the axis of Vzz. These counts move charge from anions to cations, so they compare only between sites with like neighbours, and to about 0.03 electron. A positive imbalance makes Vzz more positive, but uneven p orbitals, which aren't counted, often outweigh it.", "At Zr1, Zr2 and Ag, a coarser mesh of k-points may change the gradient by up to a quarter, or by 0.04 × 10²¹ V/m² where it is small."]}, "run_times": {"this_property": ["r²SCAN single point with electric field gradients (4 atoms, 12,696 k-points): 25 s on 16 vCPUs (AMD EPYC).", "r²SCAN single point with electric field gradients (4 atoms, 5,202 k-points): 47 s on 4 vCPUs (AMD EPYC).", "r²SCAN single point (4 atoms, 2,744 k-points): 40 s on 4 vCPUs (AMD EPYC).", "Together these used 12 vCPU-minutes."]}}